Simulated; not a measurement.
{"material": "amorphous Ti₈₃Ta₁₇ oxide", "nominal_atomic_percent": {"O": 67.59, "Ta": 5.51, "Ti": 26.9}, "how_its_cells_were_made": "The learned potential PET-MAD-S 1.6 cooled 6 melts of about 101 atoms (starting temperature 2700 to 3300 K) at 59 to 73 K/ps, with its pressure corrected to DFT's, to 45% of their starting temperature, and then to 300 K in a few ps. VASP, in r²SCAN+rVV10 without spin, then relaxed each glass's atoms and volume at 0 K. Springs kept the hot anions from pairing. So fast a quench leaves more disorder than a real glass has, and the composition may really crystallise or unmix.", "cell": "Number 5 of 5. One cell's values scatter about the glass's.", "atoms_in_the_cell": {"O": 69, "Ta": 6, "Ti": 27}, "structure": {"method": "A learned potential's quench, last relaxed in r²SCAN+rVV10 by our DFT code.", "cubic_cell_side_angstrom": 10.559, "positions_angstrom": {"O": [[7.71, 2.47, 3.98], [3.85, 5.62, 3.17], [7.93, 5.57, 4.28], [5.31, 7.42, 2.43], [1.88, 9.73, 9.7], [6.67, 0.34, 4.7], [1.14, 4.23, 1.66], [9.99, 8.34, 8.8], [3.13, 1.89, 4.52], [4.12, 4.04, 1.39], [7.7, 7.37, 9.33], [4.09, 5.61, 7.97], [2.75, 2.34, 2.18], [4.08, 9.57, 5.89], [9.31, 4.17, 2.37], [5.35, 5.15, 4.96], [8.48, 7.4, 6.29], [8.24, 4.73, 10.06], [5.71, 3.52, 8.66], [4.86, 0.72, 9.43], [10.13, 4.68, 5.16], [2.57, 10.34, 1.85], [5.29, 2.57, 3.39], [7.56, 1.92, 9.12], [7.02, 3.53, 6.5], [10.29, 8.65, 1.17], [6.49, 9.14, 7.66], [4.75, 8.92, 0.32], [6.97, 5.53, 7.81], [10.25, 5.79, 7.62], [0.49, 2.34, 3.68], [5.4, 7.03, 6.54], [8.66, 8.01, 3.55], [7.68, 7.71, 1.19], [0.54, 10.55, 7.51], [0.88, 4.1, 9.7], [6.95, 1.83, 1.36], [5.78, 1.12, 6.88], [5.46, 10.11, 2.56], [4.27, 3.34, 6.6], [0.71, 2.35, 6.2], [8.02, 10.13, 2.31], [9.47, 2.51, 0.38], [2.96, 1.29, 7.43], [10.15, 6.28, 0.58], [1.89, 4.25, 7.1], [7.37, 9.9, 10.11], [4.01, 8.85, 8.4], [1.97, 6.73, 8.33], [3.44, 8.43, 3.7], [6.76, 5.05, 1.8], [3.32, 3.2, 9.33], [2.23, 4.15, 4.39], [0.2, 6.15, 3.26], [0.22, 0.41, 2.24], [1.56, 10.46, 4.87], [1.56, 1.71, 0.08], [2.65, 7.4, 1.47], [0.84, 8.53, 3.3], [5.41, 6.25, 10.46], [8.71, 1.23, 6.53], [9.37, 3.34, 7.9], [0.37, 7.51, 5.59], [1.98, 8.64, 6.93], [9.73, 10.52, 10.32], [3.1, 6.96, 5.54], [9.59, 10.24, 4.7], [2.78, 5.4, 10.54], [6.18, 8.32, 4.54]], "Ta": [[10.14, 4.36, 0.47], [8.2, 1.18, 0.11], [8.91, 8.65, 10.3], [4.08, 6.01, 1.26], [7.64, 3.76, 8.45], [4.73, 6.96, 4.44]], "Ti": [[2.49, 3.31, 0.48], [4.62, 2.11, 8.22], [5.45, 4.86, 6.76], [10.42, 0.7, 6.04], [7.18, 7.38, 7.47], [3.54, 7.41, 7.36], [9.34, 6.71, 4.68], [1.93, 8.62, 4.88], [1.76, 1.11, 3.31], [0.38, 7.42, 7.5], [7.13, 6.11, 0.35], [6.4, 1.2, 3.0], [6.94, 8.62, 2.79], [1.03, 0.11, 0.49], [2.54, 4.94, 8.74], [7.26, 1.84, 5.76], [3.92, 9.15, 1.97], [7.71, 4.21, 3.16], [0.58, 4.18, 3.61], [0.05, 4.14, 6.84], [5.47, 9.61, 9.41], [2.61, 2.65, 6.09], [5.73, 9.91, 6.04], [0.76, 7.2, 1.87], [9.75, 9.65, 3.08], [3.74, 3.53, 3.27], [2.28, 10.15, 8.03]]}}, "density": {"method": "The volume that VASP's r²SCAN+rVV10 gave after the learned potential's quench.", "known_error": "It was 4% from the measured density (root mean square) in 45 oxide glasses and dense films.", "g_per_cm3": 4.91}, "thermal_conductivity": {"method": "Calculated by the harmonic theory of Allen and Feldman, in r²SCAN+rVV10 without spin, by our plane-wave PAW DFT code. That relaxed the cell's atoms again at its volume, to 0.003 eV/Å, and found its force constants by perturbation theory, at 500 eV and Γ. They were interpolated to 4×4×4 wavevectors, with the long-ranged forces of the Born charges. A mode's diffusivity sums its couplings to the others by the heat flux, and we gave that sum's delta function a Gaussian's standard deviation of 1.2 meV, which is four spacings of the lower half of the modes. The modes have Bose–Einstein statistics, and the structure is frozen at every temperature. Anharmonicity, the long free paths of sound waves, any electrons' heat and a film's interfaces are left out.", "known_error": "It usually reads low, and it failed its check on films. For about 55 bulk oxide glasses at room temperature, it gave a median 0.8 of the measured value, and 0.65 to 1.1 for eight in ten. About a quarter of those were measured as diffusivities, which we multiplied by our own heat capacities. For 19 oxide and nitride films the median was 0.8 too, but that range was 0.5 to 1.6, and it predicted the changes between one laboratory's films no better than assuming none. In–Zn and In–Ga–Zn oxides read 0.45 to 0.75, and no oxide of Hf or Zr could be checked. Other temperatures are nearly unchecked, and the cold values can be much lower still, as Si₃N₄'s was at 100 K.", "at_300_k_w_per_m_k": 1.09, "along_x_y_and_z_at_300_k_w_per_m_k": [1.06, 1.12, 1.08], "by_temperature_w_per_m_k": {"100 K": 0.472, "150 K": 0.701, "200 K": 0.872, "250 K": 0.996, "300 K": 1.09, "400 K": 1.2, "500 K": 1.27, "600 K": 1.31}}, "dielectric_response": {"method": "Perturbation theory in r²SCAN+rVV10 by our DFT code, on a shifted 2×2×2 mesh, with the ions' part from the harmonic modes at Γ. One soft mode can dominate that part in a cell.", "known_error": "These weren't themselves checked against measurements. In 356 oxide cells both constants were a median 2% above those of a method in VASP, whose static constant erred by about 25% against measured oxides. That one was 1.6 to 1.8 times too high for five of nine films with much La or Zr, and only 0.4 to 0.6 of the four highest measured constants, those of Nb₂O₅, SrTa₂O₆, LaLuO₃ and a bismuth borate.", "electronic_dielectric_constant": 5.51, "static_dielectric_constant": 40.0, "mean_born_charges_e": {"O": -2.67, "Ta": 6.62, "Ti": 5.36}}, "notes_on_the_results": {"remarks": ["One melt gave no relaxation. The relaxation stalled."]}, "run_times": ["r²SCAN+rVV10 relaxation, perturbation theory with a field and Allen–Feldman sums in our DFT code (102 atoms): 574 s on 16 vCPUs (AMD EPYC)."]}